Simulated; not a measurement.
{"formula": "Ag2Ga2SeS3", "space_group": "C2", "property": "point defect", "of": {"defect": "Se vacancy"}, "method": {"name": "HSE06 supercell at one k-point, with the atoms held where r²SCAN left them after a search in PBEsol, and corrected for its size", "program": "VASP 6.6.1, with our DFT code for the band gap and the permittivities, and pydefect 0.10.1 for the correction", "known_error": "Seven anion vacancies' levels were 0.5 eV from measured ones on average."}, "notes": ["Charges from +2 to −2 were calculated, in a supercell of 48 atoms whose images lie 10.6 Å apart. There, at one mean-value k-point, away from Γ, VASP relaxed 14 defect structures with PBEsol, and then, with r²SCAN, the best at each charge that the defect held. A relaxation stops, often at its first step in the second functional, once it is predicted to gain under 4 meV more in the first or 8 meV in the second, and that gain is counted. One that runs out of steps may have up to 50 meV left. The size correction (after Kumagai and Oba) uses a static permittivity of 9.4 to 9.6 by axis.", "Only the nearest neighbours are listed, so longer bonds may be left out.", "The remaining notes are on the crystal's structure and ground state.", "r²SCAN puts Cu's and Ag's filled d levels too high, so such a compound's gap is typically 0.6 to 1.1 eV too narrow, and can close."], "caution": "Some of these results are doubtful; see the notes after them.", "structure": {"cell": {"a": 11.988, "b": 5.763, "c": 5.877, "beta": 118.54}, "sites": [["Ag", "4c", 0.135, 0, 0.871], ["Ga", "4c", 0.126, 0.4825, 0.3803], ["Se", "2a", 0, 0.7101, 0], ["S", "2b", 0, 0.2732, 0.5], ["S", "4c", 0.249, 0.2322, 0.2919]], "relaxed_in": "r²SCAN", "starting_structure": "a calculated one from the Materials Project"}, "values": {"host_band_gap_eV": 2.03, "stable_charges": [2, 0, -1, -2], "transition_levels": [{"charges": "+2/0", "above_valence_band_eV": 0.93, "below_conduction_band_eV": 1.1}, {"charges": "0/-1", "above_valence_band_eV": 1.52, "below_conduction_band_eV": 0.51}, {"charges": "-1/-2", "above_valence_band_eV": 1.97, "below_conduction_band_eV": 0.06}]}, "ground_state": {"method": "r²SCAN", "program": "our DFT code", "energy_above_hull_meV_per_atom": 3, "magnetic_order": "none"}, "notes_on_the_results": {"notes": ["VASP then ran HSE06 on five of the defect's structures and on the perfect cell, with the atoms held. Those are the states that were stable in r²SCAN or might become so, and the hybrid hasn't tested any other charge. The valence-band top is the perfect cell's highest level, moved by r²SCAN's step from its k-point to the true top, and the gap of 2.0 eV is HSE06's by our DFT code.", "As the Fermi level rises through the gap, the defect's charge goes from +2 to 0, then −1, then −2. (+2/0) lies 0.93 eV above the valence-band top and 1.10 eV below the conduction-band bottom. It takes more than one electron at once (negative U), and there the charge +1 lies 0.87 eV higher. (0/−1) lies 1.52 eV above the valence-band top and 0.51 eV below the conduction-band bottom. (−1/−2) lies 1.97 eV above the valence-band top and 0.06 eV below the conduction-band bottom.", "Counting from the valence-band top, the study from r²SCAN's energies, in the same gap, has (+2/0) at 0.70 eV; (0/−1) at 1.46 eV; (−1/−2) at 1.92 eV.", "At a charge of +2, its 2 nearest Ga (at first 2.40 Å away) move about 0.75 Å outwards, and its 2 nearest Ag (at first 2.68 Å away) move about 0.5 Å outwards. At a charge of 0, one Ag atom nearby moves 1.5 Å towards the site, and then has 2 S at 2.64 to 2.96 Å, 2 Ag at 2.70 to 3.16 Å and 2 Ga at 2.76 to 2.84 Å, while one other Ag atom moves 1.3 Å towards the site. At a charge of −1, with one unpaired electron and 41% of the atoms' spin on two Ga, one Ag atom nearby moves 1.4 Å towards the site, and then has 2 Ga at 2.68 to 2.91 Å, 2 S at 2.69 to 2.88 Å and 2 Ag at 2.73 to 3.19 Å, while one other Ag atom moves 1.4 Å towards the site. At a charge of −2, one Ag atom nearby moves 1.4 Å towards the site, and then has 2 Ga at 2.58 to 2.99 Å, 2 S at 2.70 to 2.84 Å and 2 Ag at 2.78 to 3.15 Å, while one other Ag atom moves 1.4 Å towards the site.", "That near the conduction-band bottom, and at so high a charge, (−1/−2) may not lie in the gap at all, given the error of the correction for the cell's size."]}, "run_times": {"this_property": ["Our DFT code, r²SCAN single point (8 atoms, 60 k-points): 12 s on 4 vCPUs (AMD EPYC).", "Our DFT code, HSE06 single point with band energies (8 atoms, 100 k-points, bands at 3 k-points): 99 s on 16 vCPUs (AMD EPYC).", "Our DFT code, r²SCAN single point with band energies (8 atoms, 5×5×5 k-mesh, bands at 4 k-points): 16 s on 4 vCPUs (AMD EPYC).", "Our DFT code, r²SCAN DFPT Γ-point phonons, permittivity and Born charges with their ground state (8 atoms, 128 k-points, 726-point k-mesh for the density and further k-points of its own for the field's response): 2.3 min on 16 vCPUs (AMD EPYC).", "pydefect, finite-size charge corrections, 22 runs: 2 to 4 s each on 4 vCPUs, summing to 65 s.", "Its runs, timed or not, include those on the perfect crystal, and the semilocal search for the defect's structures."]}}